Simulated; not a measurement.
{"formula": "PbCl2", "space_group": "Pnma", "property": "relaxed structure and ground state", "method": {"name": "r²SCAN+rVV10", "program": "dft", "spin_orbit_shift_from": {"band gap": "r²SCAN+rVV10+SOC", "formation energy": "r²SCAN+rVV10+SOC"}, "in_general": "The crystal is relaxed with density functional theory in a plane-wave PAW code, using r²SCAN+rVV10, with spin. That is r²SCAN, a meta-GGA functional, with the nonlocal rVV10 term for dispersion forces. DFT starts from a learned potential's guess (PET-MAD or PET-OMat) where that lies near the starting structure, and from the starting structure too where the guess goes far. A few collinear magnetic orders are tried wherever a moment survives, and the relaxation keeps the starting symmetry unless such an order lowers it. All this is at 0 K, for perfectly ordered crystals, without zero-point energy, spin–orbit coupling or a Hubbard U."}, "structure": {"cell": {"a": 7.565, "b": 4.52, "c": 9.05}, "sites": [["Pb", "4c", 0.2382, 0.25, 0.0966], ["Cl", "4c", 0.0208, 0.25, 0.8382], ["Cl", "4c", 0.1422, 0.25, 0.4247]], "relaxed_in": "r²SCAN+rVV10", "starting_structure": "a measured one from the Crystallography Open Database", "before_relaxation": {"space_group": "Pnma", "cell": {"a": 7.608, "b": 4.525, "c": 9.03}, "sites": [["Pb", "4c", 0.2383, 0.25, 0.0956], ["Cl", "4c", 0.0232, 0.25, 0.837], ["Cl", "4c", 0.139, 0.25, 0.4258]]}}, "values": {"volume_Å3_per_atom": 25.79, "density_g_per_cm3": 5.97, "formation_energy_eV_per_atom": -1.464, "cohesive_energy_eV_per_atom": 3.37, "band_gap_eV": 4.25, "least_direct_gap_eV": 4.38, "formation_energy_with_spin_orbit_eV_per_atom": -1.356, "band_gap_with_spin_orbit_eV": 3.55, "magnetic_order": "none"}, "measured": ["Measured at an unlisted temperature: a = 7.608 Å, b = 4.525 Å and c = 9.030 Å (Wyckoff, Crystal Structures, volume 1, 1963; COD 9009195). The relaxed volume is 0.5% smaller. In the measured cell, the relaxed fractional coordinates put every atom within 0.03 Å of its measured place."], "notes_on_the_results": {"notes": ["Relaxed PbCl₂: space group Pnma, 12 atoms in the primitive cell, 25.79 Å³ per atom, 5.97 g/cm³", "Neighbours: Pb has 7 Cl at 2.86 to 3.06 Å [2 more Cl at 3.63 Å]. Cl1 has 3 Pb (1 at 2.86 and 2 at 3.05 Å). Cl2 has 4 Pb (2 at 2.89 and 2 at 3.06 Å).", "Formation energy: −1.464 eV per atom, from fcc Pb (space group Fm-3m) and Cl₂ molecules.", "Magnetism: no moments survive from a start with parallel spins.", "Band gap (r²SCAN+rVV10): 4.25 eV, indirect, from the zone-boundary point k = (0, 0.5, 0) to a point near k = (0.36, 0.26, 0.02). The least direct gap is 4.38 eV, at a point near k = (0.33, 0.31, 0). Here k is in the reciprocal axes of the conventional cell.", "Band gap in r²SCAN+rVV10, with spin–orbit coupling: 3.55 eV, against 4.25 eV without it. With it the least direct gap is 3.70 eV.", "In r²SCAN+rVV10 the coupling raises the formation energy by 0.108 eV per atom, to −1.356."]}, "run_times": {"this_calculation": ["r²SCAN+rVV10 single point, 2 runs (12 atoms): 9 s (24 k-points) and 54 s (45 k-points, spin-polarised) on 4 vCPUs (AMD EPYC).", "r²SCAN+rVV10 relaxation, 2 runs (12 atoms): 21 s (120 k-points, 2 steps) and 37 s (45 k-points, 7 steps) on 16 vCPUs (AMD EPYC).", "r²SCAN+rVV10 single point with band energies, 3 runs (12 atoms, 45 k-points): from 7 s (bands at 73 k-points) to 13 s (bands at 69 k-points) on 16 vCPUs (AMD EPYC), summing to 30 s.", "r²SCAN+rVV10 single point with band energies (12 atoms, 45 k-points, bands at 10 k-points): 13 s on 4 vCPUs (AMD EPYC).", "r²SCAN+rVV10+SOC single point with band energies, 2 runs (12 atoms, 24 k-points): 26 s (bands at 17 k-points) and 4.7 min (with a search for the band edges over many further k-points) on 16 vCPUs (AMD EPYC).", "Together these used 1.8 vCPU-hours."]}}